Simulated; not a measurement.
{"formula": "InF3", "space_group": "R-3c", "property": "relaxed structure and ground state", "method": {"name": "r²SCAN", "program": "dft", "in_general": "The crystal is relaxed with density functional theory in a plane-wave PAW code, using r²SCAN, a meta-GGA functional, with spin. DFT starts from a learned potential's guess (PET-MAD or PET-OMat) where that lies near the starting structure, and from the starting structure too where the guess goes far. A few collinear magnetic orders are tried wherever a moment survives, and the relaxation keeps the starting symmetry unless such an order lowers it. All this is at 0 K, for perfectly ordered crystals, without zero-point energy, spin–orbit coupling, a Hubbard U or long-range dispersion forces."}, "structure": {"cell": {"a": 5.294, "c": 14.604}, "sites": [["In", "6b", 0, 0, 0], ["F", "18e", 0.3667, 0, 0.25]], "relaxed_in": "r²SCAN", "starting_structure": "a measured one from the Crystallography Open Database", "before_relaxation": {"space_group": "R-3c", "cell": {"a": 5.41, "c": 14.377}, "sites": [["In", "6b", 0, 0, 0], ["F", "18e", 0.3916, 0, 0.25]]}}, "values": {"volume_Å3_per_atom": 14.77, "density_g_per_cm3": 4.83, "formation_energy_eV_per_atom": -2.804, "cohesive_energy_eV_per_atom": 4.06, "band_gap_eV": 5.13, "least_direct_gap_eV": 5.18, "magnetic_order": "none"}, "measured": ["Measured at an unlisted temperature: a = 5.410 Å and c = 14.377 Å (Hoppe and Kissel, Journal of Fluorine Chemistry 24, 327, 1984; COD 1535574). The relaxed volume is 2.7% smaller. In the measured cell, the relaxed fractional coordinates put every atom within 0.14 Å of its measured place."], "notes_on_the_results": {"notes": ["Relaxed InF₃: space group R-3c, 8 atoms in the primitive cell, 14.77 Å³ per atom, 4.83 g/cm³", "Neighbours: In has 6 F at 2.08 Å [InF₆ octahedron]. F has 2 In at 2.08 Å (140° apart). The shortest In–In distance is 3.91 Å.", "DFT ends in this structure both from the starting structure and from a learned potential's guess.", "Formation energy: −2.804 eV per atom, from tetragonal In (space group I4/mmm) and F₂ molecules.", "Magnetism: no moments survive from a start with parallel spins.", "Band gap (r²SCAN): 5.13 eV, indirect, from the zone-boundary point k = (0, 0.5, 1) to Γ. The least direct gap is 5.18 eV, at Γ. Here k is in the reciprocal axes of the conventional cell."]}, "run_times": {"this_calculation": ["r²SCAN single point, 3 runs (8 atoms): from 5 s (7×7×7 k-mesh) to 7 s (108 k-points, spin-polarised) on 4 vCPUs (AMD EPYC), summing to 18 s.", "r²SCAN relaxation, 2 runs (8 atoms, 6 steps): 8 s (108 k-points) and 8 s (4×4×4 k-mesh) on 4 vCPUs (AMD EPYC).", "r²SCAN single point with band energies, 2 runs (8 atoms, 108 k-points): 4 s (bands at 8 k-points) and 6 s (bands at 66 k-points) on 4 vCPUs (AMD EPYC).", "Together these used 2.9 vCPU-minutes."]}}